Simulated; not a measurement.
{"formula": "Ac2RuO6H", "space_group": "P2_1/c", "property": "electric field gradients and quadrupole couplings", "method": {"name": "r²SCAN", "program": "dft", "known_error": "In our tests on 74 crystals, none a known magnet or with a U, 83 quadrupole couplings lay typically 10% from the measured ones, but small ones can be far off, and in four salts with nearly degenerate d orbitals Fe's Mössbauer splittings were mostly 1.6 to 3 times too large."}, "notes": ["The gradients are for atoms at rest. Vzz is the tensor's principal value of largest size. A coupling is the size of eQVzz/h, for the isotope's tabulated quadrupole moment Q (Stone, IAEA, INDC(NDS)-0833, 2021). A site's number counts its element's sites in the structure's order.", "We haven't compared a gradient at Ac with measurement, so the known error doesn't cover it.", "The gradients are those of the magnetic state, whose order, uneven filling of the orbitals or slight distortion can give a site a gradient or an asymmetry that the structure's symmetry forbids. Where it makes a site's atoms differ, the largest is given. An NQR line leaves out the hyperfine field of that order, which would split it.", "Our tests had no ²H. Where water or a CH₃, NH₃ or NH₄ group turns, a measured coupling is an average, and can be far smaller.", "The values leave out spin–orbit coupling.", "The remaining notes are on the crystal's structure and ground state.", "The magnetic orders were compared without spin–orbit coupling, which is strong on Ru, and can change which is lowest.", "r²SCAN can choose the wrong magnetic order, or give one to a crystal that really has none."], "caution": "The crystal's structure or ground state is in some doubt; see the notes after the results.", "values": {"sites": {"Ac": {"Vzz_1e21_V_per_m2": 43.0, "asymmetry": 0.67}, "Ru": {"Vzz_1e21_V_per_m2": -4.12, "asymmetry": 0.18, "isotope": "101Ru", "quadrupole_coupling_size_MHz": 45.9, "highest_NQR_line_MHz": 13.7}, "O1": {"Vzz_1e21_V_per_m2": 5.83, "asymmetry": 0.23, "Vzz_axis": "towards a neighbouring Ru", "isotope": "17O", "quadrupole_coupling_size_MHz": 3.61, "highest_NQR_line_MHz": 1.07}, "O2": {"Vzz_1e21_V_per_m2": -5.46, "asymmetry": 0.77, "Vzz_axis": "at 90° to the line to its nearest atom, an H", "isotope": "17O", "quadrupole_coupling_size_MHz": 3.38, "highest_NQR_line_MHz": 0.929}, "O3": {"Vzz_1e21_V_per_m2": 6.31, "asymmetry": 0.27, "Vzz_axis": "towards a neighbouring Ru", "isotope": "17O", "quadrupole_coupling_size_MHz": 3.91, "highest_NQR_line_MHz": 1.15}, "H": {"Vzz_1e21_V_per_m2": 0.37, "asymmetry": 0.47, "isotope": "2H", "quadrupole_coupling_size_MHz": 0.025, "highest_NQR_line_MHz": 0.022}}}, "structure": {"cell": {"a": 4.946, "b": 8.796, "c": 7.274, "beta": 116.1}, "sites": [["Ac", "4e", 0.4171, 0.1912, 0.6142], ["Ru", "2a", 0, 0, 0], ["O", "4e", 0.1537, 0.7087, 0.533], ["O", "4e", 0.2758, 0.0672, 0.8867], ["O", "4e", 0.3071, 0.0594, 0.2739], ["H", "2b", 0.5, 0, 0]], "relaxed_in": "r²SCAN", "starting_structure": "a calculated one from the Alexandria database"}, "ground_state": {"method": "r²SCAN", "program": "dft", "energy_above_hull_meV_per_atom": 39, "magnetic_order": "antiferromagnetic"}, "notes_on_the_results": {"notes": ["By Löwdin's projections, O1's p orbital along the axis of Vzz holds 1.54 electrons, and the two across it 1.66 each on average; O2's p orbital along the axis of Vzz holds 1.73 electrons, and the two across it 1.59 each on average; O3's p orbital along the axis of Vzz holds 1.53 electrons, and the two across it 1.67 each on average. These counts move charge from anions to cations, so they compare only between sites with like neighbours, and to about 0.03 electron. In our tests an imbalance of under 0.2 electron followed the gradient poorly.", "The remaining notes are on the crystal's structure and ground state.", "Without a U, the gap in r²SCAN of a compound with moments on an open d shell can be several times too narrow."]}, "run_times": {"this_property": ["r²SCAN single point with electric field gradients (40 atoms, 72 k-points, spin-polarised): 49 s on 16 vCPUs (Intel Xeon).", "r²SCAN single point (40 atoms, 72 k-points, spin-polarised): 93 s on 16 vCPUs (Intel Xeon).", "Together these used 38 vCPU-minutes."]}}